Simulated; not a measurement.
{"formula": "La2NiGaSi2", "space_group": "Imm2", "property": "electric field gradients and quadrupole couplings", "method": {"name": "r²SCAN", "program": "our DFT code", "known_error": "In our tests on 74 crystals, 83 quadrupole couplings of various elements lay typically 10% from the measured ones, and within 25% four times in five, though small ones can be far off."}, "notes": ["The gradients are for atoms at rest. Vzz is the tensor's principal value of largest size. A coupling is the size of eQVzz/h, for the isotope's tabulated quadrupole moment Q (Stone, IAEA, INDC(NDS)-0833, 2021). A site's number counts its element's sites in the structure's order.", "The gradient at Ni is less sure than the known error says. In our repeats of gradients over 0.3 × 10²¹ V/m² that passed our other checks, our DFT code's and VASP's sizes differed by over a quarter at 17 of 48 sites of Ni and 12 of 44 of Ir, against 4% of all others."], "caution": "Some of these results are doubtful; see the notes after them.", "structure": {"cell": {"a": 4.267, "b": 4.19, "c": 14.453}, "sites": [["La", "2a", 0, 0, 0], ["La", "2b", 0, 0.5, 0.2597], ["Ni", "2a", 0, 0, 0.4187], ["Ga", "2b", 0, 0.5, 0.6711], ["Si", "2a", 0, 0, 0.5783], ["Si", "2b", 0, 0.5, 0.8422]], "relaxed_in": "r²SCAN", "starting_structure": "a calculated one, made by putting other elements into a structure from the Materials Project or the Crystallography Open Database and relaxing it with the learned potential PET-OMat"}, "values": {"sites": {"La1": {"Vzz_1e21_V_per_m2": 7.78, "asymmetry": 0.59, "isotope": "139La", "quadrupole_coupling_size_MHz": 38.8, "highest_NQR_line_MHz": 8.0}, "La2": {"Vzz_1e21_V_per_m2": 4.92, "asymmetry": 0.96, "isotope": "139La", "quadrupole_coupling_size_MHz": 24.5, "highest_NQR_line_MHz": 4.73}, "Ni": {"Vzz_1e21_V_per_m2": 7.78, "asymmetry": 0.25, "isotope": "61Ni", "quadrupole_coupling_size_MHz": 30.5, "highest_NQR_line_MHz": 15.4}, "Ga": {"Vzz_1e21_V_per_m2": 2.03, "asymmetry": 0.46, "Vzz_axis": "along b", "isotope": "69Ga", "quadrupole_coupling_size_MHz": 8.4, "highest_NQR_line_MHz": 4.34}, "Si1": {"Vzz_1e21_V_per_m2": 2.04, "asymmetry": 0.25}, "Si2": {"Vzz_1e21_V_per_m2": 2.93, "asymmetry": 0.28}}}, "ground_state": {"method": "r²SCAN", "program": "our DFT code", "energy_above_hull_meV_per_atom": 43, "magnetic_order": "none"}, "notes_on_the_results": {"notes": ["By Löwdin's projections, Ga's p orbital along the axis of Vzz holds 0.73 electrons, and the two across it 0.81 each on average. These counts move charge from anions to cations, so they compare only between sites with like neighbours, and to about 0.03 electron. In our tests an imbalance of under 0.2 electron followed the gradient poorly.", "At La1, La2, Ni, Si1 and Si2, a coarser mesh of k-points may change the gradient by up to a quarter, or by 0.04 × 10²¹ V/m² where it is small.", "Where the asymmetry is near 1, Vzz's sign and axis say little."]}, "run_times": {"this_property": ["Our DFT code, r²SCAN single point with electric field gradients, 2 runs (6 atoms): 24 s (1,728 k-points) and 28 s (3,087 k-points) on 16 vCPUs (AMD EPYC).", "Our DFT code, r²SCAN single point (6 atoms, 720 k-points): 47 s on 4 vCPUs (AMD EPYC).", "Together these used 17 vCPU-minutes."]}}